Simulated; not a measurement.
{"formula": "Na4Sc3MoO8", "space_group": "R-3m", "property": "magnetic ordering temperature, exchange couplings and magnons", "method": {"name": "r²SCAN+U (U = 2.7 eV on Mo) fit to collinear orders' energies, with a classical Monte Carlo", "program": "The DFT code and UppASD 6.0.2", "known_error": "On oxides and fluorides with a U it was mostly too low, and came within a quarter of the measured ordering temperature for 7 of 9 in our first test but only 1 of 11 in a second, where it gave 0.1 to 2 times the measured one, and it was far too high for a ferromagnetic iodide."}, "notes": ["These values belong to the calculated collinear order, which may well not be the real one, and another order would have others.", "The couplings are from the energies of collinear orders, with the relaxed crystal held. 6 runs were made, in cells of up to 32 atoms. The k-meshes have 24 to 32 points.", "They are fitted to E = −Σ J e·e over pairs of unit vectors, so a positive J favours parallel spins. There are 3 couplings, out to 9.1 Å, which take in those of longer bonds. They have as many terms as there are energies, so nothing tests the fit.", "The model leaves out anisotropy, which can hold a collinear order against a small gain.", "The Curie–Weiss temperature is much rougher than an ordering temperature, and can have the wrong sign where couplings compete.", "A coupling's neighbours are the number of such pairs that an atom of its first site has, on average.", "With the same couplings, quantum spins S would have mean-field and Curie–Weiss temperatures (S + 1)/S times as large as these classical ones.", "With a U the couplings and magnons may still be too strong. Classical spins order too low, which can hide that in the temperature.", "The remaining notes are on the crystal's structure and ground state.", "The gap in r²SCAN+U may be too narrow, but a U on Mo or W can also open a gap in a crystal that is really a metal.", "r²SCAN+U can choose the wrong magnetic order, or give one to a crystal that really has none."], "caution": "Some of these results are doubtful; see the notes after them.", "values": {"neel_temperature_K": null, "mean_field_temperature_K": null, "curie_weiss_temperature_K": -29, "model_keeps_the_order": false, "magnon_bandwidth_meV": null, "mean_spins_with_what_they_induce_μB": {"Mo": 3.0}, "chief_couplings": [{"pair": "Mo–Mo", "distance_Å": 6.32, "neighbours": 6, "spins": "67% opposed", "J_meV": -1.05}, {"pair": "Mo–Mo", "distance_Å": 6.51, "neighbours": 6, "spins": "67% opposed", "J_meV": -0.18}, {"pair": "Mo–Mo", "distance_Å": 9.07, "neighbours": 6, "spins": "parallel", "J_meV": 0.0}]}, "structure": {"cell": {"a": 6.319, "c": 16.183}, "sites": [["Na", "3a", 0, 0, 0], ["Na", "9e", 0.5, 0, 0], ["Sc", "9d", 0.5, 0, 0.5], ["Mo", "3b", 0, 0, 0.5], ["O", "6c", 0, 0, 0.2349], ["O", "18h", 0.1644, 0.8356, 0.0975]], "relaxed_in": "r²SCAN+U (U = 2.7 eV on Mo)", "starting_structure": "a calculated one from the Alexandria database"}, "ground_state": {"method": "r²SCAN+U", "program": "dft", "energy_above_hull_meV_per_atom": 0, "magnetic_order": "antiferromagnetic"}, "notes_on_the_results": {"notes": ["All of one atom's couplings add up to: Mo +2.48 meV. In such a sum each counts as positive where it favours this order. In the model, parallel spins lie 4.9 meV per spin above this order, with the structure held.", "Cooled in UppASD, the model ends in a spiral or canted state, 0.36 meV per spin below this order. That gain is 22.3% of the cooled state's energy. In that state the Mo–Mo pairs at 6.32 Å that are parallel in this order have a mean cosine of −0.50, and the Mo–Mo pairs at 6.32 Å that are opposed in this order have a mean cosine of −0.50.", "In a classical Monte Carlo (UppASD) the cooled state orders at 4.2 K, against 12 K in mean field. Since that state isn't the collinear order that was calculated, neither of its temperatures is given as a value. Many other orders have almost the same energy, and the order in which the simulated sample began may only be frozen in, so the Monte Carlo's figure is an upper bound."]}, "run_times": {"this_property": ["r²SCAN+U single point, 4 runs (32 atoms, spin-polarised): from 5 s (24 k-points) to 14 s (30 k-points) on 16 vCPUs, summing to 39 s.", "r²SCAN+U single point, 2 runs (32 atoms, 32 k-points, spin-polarised): 39 to 59 s each on 4 vCPUs (Intel Xeon).", "UppASD, classical Heisenberg Monte Carlo temperature scan with the model's ground state (2 spins and 18 couplings per cell, supercells of some thousands of spins): 26 s on 16 vCPUs (AMD EPYC).", "Together these used 24 vCPU-minutes."]}}